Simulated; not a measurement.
{"formula": "Na4B2O5", "space_group": "C2/c", "property": "Seebeck coefficient against doping and temperature", "of": {"carriers": "holes"}, "method": {"name": "Boltzmann equation at a constant relaxation time, on HSE06's bands with spin–orbit coupling, as our own script fitted them to its levels and r²SCAN's", "program": "The DFT code and BoltzTraP2 26.3.1", "known_error": "In our only tests with gaps over 1 eV in r²SCAN, on three oxides and TiCoSb, whose gaps reach 2.2 eV, it fell short of all 14 measured coefficients, typically by a third."}, "notes": ["BoltzTraP2 interpolated the bands from 190 k-points that symmetry leaves distinct, and misses further points near the edges by about 1 meV.", "Each mass is that of one parabolic band with as many holes and the same conductivity or Seebeck coefficient.", "The values without an axis are for grains of all orientations side by side. In so low a symmetry the axes are the conductivity's principal ones, which are found anew at each doping and temperature.", "While one sign of carrier conducts, the coefficient depends on how the relaxation time changes with energy, and not on its length. The second set of values has scattering in proportion to the density of states, which in doped crystals missed measurements by more, nearly always falling short, and sometimes had the wrong sign.", "Doping only moves the Fermi level in the static crystal's bands, which is crude at 10²¹ per cm³. Phonon drag and polarons are left out, and whether the crystal can be so doped or so heated isn't calculated.", "The remaining notes are on the crystal's structure and ground state.", "The gap in r²SCAN is typically 20 to 30% too narrow, by our tests."], "caution": "Some of these results are doubtful; see the notes after them.", "structure": {"cell": {"a": 10.605, "b": 7.965, "c": 6.213, "beta": 110.46}, "sites": [["Na", "8f", 0.133, 0.0368, 0.4226], ["Na", "8f", 0.1417, 0.3267, 0.7734], ["B", "8f", 0.0914, 0.3377, 0.1669], ["O", "4e", 0, 0.4279, 0.25], ["O", "8f", 0.0452, 0.197, 0.0397], ["O", "8f", 0.2167, 0.4021, 0.2152]], "relaxed_in": "r²SCAN", "starting_structure": "a measured one from the Crystallography Open Database"}, "values": {"net_doping_per_cm3": [1e+18, 1e+19, 1e+20, 1e+21], "seebeck_coefficient_microvolt_per_K": {"300 K": [835, 637, 438, 239], "600 K": [864, 666, 467, 266], "900 K": [877, 679, 480, 280]}, "seebeck_coefficient_with_scattering_by_density_of_states_microvolt_per_K": {"300 K": [869, 670, 472, 277], "600 K": [892, 693, 494, 293], "900 K": [894, 696, 497, 295]}, "seebeck_coefficient_by_axis_microvolt_per_K": {"best conducting": {"300 K": [825, 626, 428, 228], "600 K": [853, 654, 456, 255], "900 K": [868, 669, 471, 270]}, "second": {"300 K": [870, 672, 474, 275], "600 K": [890, 692, 493, 292], "900 K": [894, 695, 497, 295]}, "third": {"300 K": [830, 632, 434, 235], "600 K": [868, 670, 471, 271], "900 K": [891, 693, 495, 295]}}, "conductivity_over_relaxation_time_1e18_per_ohm_m_s": {"300 K": [0.0021, 0.021, 0.21, 2.0], "600 K": [0.0017, 0.017, 0.17, 1.7], "900 K": [0.0015, 0.015, 0.15, 1.5]}, "conductivity_over_relaxation_time_by_axis_1e18_per_ohm_m_s": {"best conducting": {"300 K": [0.0045, 0.045, 0.45, 4.3], "600 K": [0.0034, 0.034, 0.34, 3.3], "900 K": [0.0028, 0.028, 0.27, 2.7]}, "second": {"300 K": [0.0014, 0.014, 0.14, 1.4], "600 K": [0.0014, 0.014, 0.14, 1.4], "900 K": [0.0014, 0.014, 0.14, 1.4]}, "third": {"300 K": [0.00045, 0.0045, 0.045, 0.43], "600 K": [0.00037, 0.0037, 0.037, 0.36], "900 K": [0.00033, 0.0033, 0.033, 0.33]}}, "fermi_level_below_the_valence_band_top_eV": {"300 K": [-0.21, -0.15, -0.09, -0.02], "600 K": [-0.44, -0.32, -0.21, -0.08], "900 K": [-0.69, -0.51, -0.33, -0.15]}, "conductivity_mass_in_electron_masses": {"300 K": [13, 13, 13, 14], "600 K": [16, 16, 16, 17], "900 K": [19, 19, 19, 19]}, "seebeck_mass_in_electron_masses": {"300 K": [14, 14, 14, 13], "600 K": [8.8, 8.8, 8.8, 8.4], "900 K": [6.5, 6.5, 6.5, 6.2]}, "highest_power_factor_over_relaxation_time_1e10_W_per_m_K2_s": {"300 K": 12, "600 K": 12, "900 K": 11}, "doping_at_that_power_factor_per_cm3": {"300 K": 1e+21, "600 K": 1e+21, "900 K": 1e+21}, "seebeck_coefficient_at_that_power_factor_microvolt_per_K": {"300 K": 239, "600 K": 266, "900 K": 280}, "gap_of_these_bands_eV": 5.67}, "ground_state": {"method": "r²SCAN", "program": "dft", "energy_above_hull_meV_per_atom": 0, "magnetic_order": "none"}, "notes_on_the_results": {"notes": ["The holes are so heavy that they may hop rather than move in bands, which the calculation assumes.", "The bands are r²SCAN's, corrected by a fit to HSE06's own levels at 38 k-points. Near the edges the fit misses a point that is left out of it by about 2 meV, on average.", "The bands have a gap of 5.67 eV, against a gap of 4.55 eV in r²SCAN with spin–orbit coupling.", "Within 0.3 eV of their top, the valence bands have maxima at the zone-boundary point k = (0.5, 0.5, −0.5) (one valley), at the zone-boundary point k = (0, 0, 0.5) (one valley, 0.01 eV lower) and at the zone-boundary point k = (1, 0, 0) (one valley, 0.23 eV lower). Here k is in the reciprocal axes of the conventional cell. Valleys with a barrier of under 15 meV between them count as one.", "The highest power factor is sought among the dopings of 10¹⁷ to 10²¹ per cm³ that give the coefficient the carriers' own sign, and leave the Fermi level within 0.5 eV of the gap. At 300, 600 and 900 K it is still rising at one of those limits."]}, "run_times": {"this_property": ["r²SCAN+SOC single point with band energies, 6 runs (22 atoms, 36 k-points): from 14 s (bands at 42 k-points) to 35 s (bands at 63 k-points) on 16 vCPUs (AMD EPYC), summing to 2.3 min.", "Gaussian-process model of a hybrid's correction to the bands, 3 runs: 2 s each on 4 vCPUs (Intel Xeon), summing to 6 s.", "HSE06+SOC single point with band energies, 2 runs (22 atoms, 18 k-points, light settings): 1.7 min (bands at 12 k-points) and 2.4 min (bands at 18 k-points) on 16 vCPUs.", "BoltzTraP2, band interpolation and Boltzmann transport (22 atoms, 11 bands, 190 irreducible k-points): 5 s on 4 vCPUs (Intel Xeon).", "BoltzTraP2, band interpolation and search for valleys (22 atoms, 11 bands, 190 irreducible k-points): 3 s on 4 vCPUs (Intel Xeon).", "Together these used 1.7 vCPU-hours."]}}